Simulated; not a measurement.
{"formula": "Sr3Zn4Sn4", "space_group": "Immm", "property": "Bader charges", "method": {"name": "r²SCAN, with Bader's analysis of the density", "program": "our DFT code", "known_error": "In our tests on over 100 crystals, our DFT code's and VASP's mean charges of an element differed by 0.01 e in the median, and by about 0.3 e at most, in perchlorates, where our DFT code's match a calculation with all the electrons."}, "notes": ["Sites are numbered by element in the order of the structure's list, and are given only where an element's atoms differ by 0.05 e or more.", "A Bader charge is not an oxidation state: in a salt it's usually smaller, and in an alloy it also counts how the atoms share the space.", "Our own script averages the atoms' charges, and gives any maximum of the density on a bond between two like atoms of a non-metal or metalloid to those atoms.", "Electrons between the atoms, as in an electride, count as an atom's unless the density has a maximum there.", "The values leave out spin–orbit coupling."], "structure": {"cell": {"a": 4.608, "b": 4.67, "c": 27.057}, "sites": [["Sr", "2a", 0, 0, 0], ["Sr", "4j", 0.5, 0, 0.1516], ["Zn", "4i", 0, 0, 0.2504], ["Zn", "4j", 0.5, 0, 0.4029], ["Sn", "4i", 0, 0, 0.4472], ["Sn", "4j", 0.5, 0, 0.3056]], "relaxed_in": "r²SCAN", "starting_structure": "a calculated one from the Alexandria database"}, "values": {"mean_charges_e": {"Sr": 1.4, "Zn": -0.2, "Sn": -0.85}, "charges_of_unlike_sites_e": {"Zn1": -0.07, "Zn2": -0.33, "Sn1": -0.9, "Sn2": -0.79}, "mean_basin_volumes_Å3": {"Sr": 21.0, "Zn": 22.0, "Sn": 35.0}}, "ground_state": {"method": "r²SCAN", "program": "our DFT code", "energy_above_hull_meV_per_atom": 21, "magnetic_order": "none"}, "run_times": {"this_property": ["Our DFT code, r²SCAN single point with Bader charges (11 atoms, 324 k-points): 48 s on 4 vCPUs (AMD EPYC)."]}}